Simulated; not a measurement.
{"material": "TiIr on β-Ga₂O₃(001)", "family": "contacts to zinc oxide and gallium oxide", "design": {"semiconductor": "beta-Ga2O3", "face": "(001)", "contact": "TiIr"}, "name": "TiIr on β-Ga₂O₃(001)", "semiconductor": "beta-Ga2O3", "semiconductor_face": "(001)", "contact": "TiIr", "contact_structure": "relaxed from COD 1523519", "contact_space_group": "P4/mmm", "spin": "none, so any magnetic order is left out", "terminating_element": null, "segregated_element": null, "method": "Periodic cells of alternating semiconductor and contact, each with two interfaces and its own orientation of the contact, which takes the strain. The learned potential PET-MAD chose each cell's endings and arrangement. The DFT code then relaxed all but the semiconductor's middle in r²SCAN (PAW, 480 eV). A barrier joins r²SCAN's Fermi level to the bulk's HSE06 band edges through the electrostatic potential in that middle. It and the interface energy are means of the cell's two interfaces. The interface energy is against the bulk semiconductor and the strained contact, whose strain energy is the learned potential's, at the chemical potentials given, which are in the middle of any range that is left free, and against the pure element for any added atoms. That with no reservoir has each cell at the potentials that favour it least, of those that the two crystals allow. A relaxation has settled once its forces are under 0.12 eV/Å and the next step promises under 0.03 eV, or once they are under 0.35 eV/Å and two steps have gained under 0.03 eV.", "check_against_measurements": {"summary": "This method failed its comparison with measurements on such contacts. Against published electron barriers of 28 contacts on ZnO and β-Ga₂O₃, it was 0.57 eV off (root mean square), and 0.28 eV too low on average. The difference between two contacts was 0.75 eV off, which is worse than the 0.25 eV of predicting none, as it makes barriers vary with the metal far more than measured ones do. Compounds and interface energies are unchecked. That comparison came before the search was made to favour stoichiometric faces, and a rerun of most of its cases was still worse than predicting none. The calculated gaps of ZnO and β-Ga₂O₃ are only 2.50 and 4.19 eV, against a measured 3.35 (as quoted in Allen's thesis, University of Canterbury, 2008) and 4.88 (as quoted by Mock et al., Physical Review B 96, 245205, 2017), so hole barriers are probably too low. So these values are this method's, and aren't known to be a real contact's.", "properties": {}}, "notes": ["every interface is clean and at 0 K; the search lets the outer 3 to 4 Å of each crystal mix, which for a reactive metal can take up most or all of the contact, as that may be only 11 Å thick", "the search is short and can miss the lowest arrangement, and the barriers have no image lowering or band bending", "the k-mesh is shifted to leave out the zone's centre, so states at a band's very edge aren't sampled; a negative barrier means that the Fermi level lies in the band, and its size is rough", "in choosing the cells, any more or less O than a stoichiometric face has was priced at whichever end of the semiconductor's range of chemical potentials favours it least"], "caution": "Some of these results are doubtful; see the notes after them.", "electron_barrier_eV": -0.02, "hole_barrier_eV": 4.2, "hse06_band_gap_eV": 4.19, "interface_energy_J_per_m2": -1.52, "interface_energy_with_no_reservoir_J_per_m2": 0.95, "values_are": "means over the cells", "cells_without_a_result": 0, "barrier_standard_error_eV": 0.14, "barrier_standard_error_is": "from the 0.27 eV by which such a contact's cells usually scatter", "chemical_potentials_against_the_elements_eV": {"Ga": -2.61, "O": -1.74, "Ti": -0.94, "Ir": -0.94}, "cells": [{"contact_face": "(001)", "contact_strains_percent": [4.7, 3.9], "area_angstrom2": 74.5, "formula": "Ga64Ir32O108Ti40", "electron_barrier_eV": -0.09, "hole_barrier_eV": 4.27, "interface_energy_J_per_m2": -2.41, "k_mesh": [4, 2, 1], "largest_force_eV_per_angstrom": 0.229, "relaxation_settled": true, "thickest_mixed_layer_angstrom": 0.4, "contact_atoms": 72, "contact_atoms_over_3.6_angstrom_from_the_semiconductors": 39, "structure_from_the_learned_potential": {"lattice_angstrom": [[-6.077, 0.0, 0.0], [0.0, -12.256, 0.0], [-2.225, -2.57, 39.221]], "species": ["Ti", "Ti", "Ti", "Ti", "Ti", "Ti", "Ti", "Ti", "Ir", "Ir", "Ir", "Ir", "Ir", "Ir", "Ir", "Ir", "Ti", "Ti", "Ti", "Ti", "Ti", "Ti", "O", "O", "Ti", "Ti", "O", "O", "O", "O", "O", "O", "O", "O", "Ga", "Ga", "O", "O", "Ga", "Ga", "O", "O", "Ga", "Ga", "Ga", "Ga", "O", "O", "O", "O", "O", "O", "O", "O", "Ga", "Ga", "Ga", "Ga", "O", "O", "O", "O", "Ga", "Ga", "Ga", "Ga", "O", "O", "O", "O", "O", "O", "O", "O", "Ga", "Ga", "Ga", "Ga", "O", "O", "O", "O", "Ga", "Ga", "Ga", "Ga", "O", "O", "O", "O", "O", "O", "O", "O", "Ga", "Ga", "Ga", "Ga", "O", "O", "O", "O", "Ga", "Ga", "Ga", "Ga", "O", "O", "O", "O", "O", "O", "O", "O", "Ga", "Ga", "Ga", "Ga", "O", "O", "O", "O", "Ga", "Ga", "Ga", "Ga", "O", "O", "O", "O", "O", "O", "O", "O", "Ga", "Ga", "Ga", "Ga", "O", "O", "O", "O", "Ga", "Ga", "Ga", "Ga", "O", "O", "O", "O", "O", "O", "O", "O", "Ga", "Ga", "Ga", "Ga", "O", "O", "O", "O", "Ga", "Ga", "Ga", "Ga", "O", "O", "O", "O", "O", "O", "O", "O", "Ga", "Ga", "Ga", "Ga", "O", "O", "O", "O", "Ga", "Ga", "Ga", "Ga", "O", "O", "O", "O", "O", "O", "O", "O", "O", "Ti", "Ti", "Ti", "Ti", "O", "Ti", "Ti", "Ti", "Ti", "Ir", "Ir", "Ir", "Ir", "Ir", "Ir", "Ir", "Ir", "Ti", "Ti", "Ti", "Ti", "Ti", "Ti", "Ti", "Ti", "Ir", "Ir", "Ir", "Ir", "Ir", "Ir", "Ir", "Ir", "Ti", "Ti", "Ti", "Ti", "Ti", "Ti", "Ti", "Ti", "Ir", "Ir", "Ir", "Ir", "Ir", "Ir", "Ir", "Ir"], "cartesian_positions_angstrom": [[-1.558, -9.124, -16.43], [-4.528, -9.112, -16.426], [-1.532, -5.934, -16.388], [-4.489, -12.145, -16.469], [-1.594, -12.16, -16.451], [-4.552, -5.904, -16.353], [-1.538, -2.746, -16.495], [-4.554, -2.741, -16.447], [-6.077, -10.72, -15.141], [-0.057, -4.238, -15.047], [-3.035, -7.561, -14.941], [-2.991, -4.216, -15.038], [-0.009, -7.517, -14.925], [-3.065, -1.266, -14.567], [-6.084, -1.294, -14.579], [-3.03, -10.679, -14.391], [-4.654, -9.038, -13.374], [-1.423, -8.969, -13.342], [-1.503, -2.974, -13.139], [-4.555, -3.26, -13.057], [-1.411, -11.94, -12.848], [-4.665, -11.991, -12.851], [-6.076, -10.456, -12.811], [-4.532, -5.165, -12.596], [-5.938, -6.453, -12.37], [-3.176, -6.493, -12.356], [-3.019, -2.827, -11.896], [-0.009, -2.845, -11.884], [-1.527, -7.929, -11.778], [-4.559, -7.954, -11.765], [-1.53, -12.14, -10.942], [-4.557, -12.148, -10.939], [-0.018, -6.032, -10.56], [-3.017, -6.042, -10.554], [-1.522, -8.839, -10.126], [-4.56, -8.873, -10.086], [-3.036, -9.891, -10.112], [-0.009, -9.881, -10.038], [-3.032, -2.898, -10.052], [-6.079, -2.901, -10.041], [-4.553, -3.837, -9.74], [-1.519, -3.84, -9.712], [-3.041, -11.828, -9.689], [-0.006, -11.818, -9.669], [-4.556, -5.704, -9.378], [-1.518, -5.719, -9.378], [-3.039, -1.421, -8.949], [-6.078, -1.419, -8.947], [-4.557, -7.591, -8.784], [-1.52, -7.602, -8.773], [-4.557, -11.628, -8.268], [-1.521, -11.631, -8.265], [-3.041, -5.53, -8.029], [-6.073, -5.532, -8.03], [-4.557, -1.234, -7.451], [-1.521, -1.233, -7.448], [-3.038, -7.445, -7.355], [-0.001, -7.447, -7.354], [-3.041, -9.376, -7.218], [-6.074, -9.374, -7.2], [-4.558, -3.143, -7.132], [-1.518, -3.14, -7.119], [-1.52, -10.354, -6.839], [-4.557, -10.359, -6.834], [-3.038, -4.138, -6.773], [-0.0, -4.14, -6.773], [-4.557, -7.087, -6.26], [-3.04, -0.883, -6.306], [-1.52, -7.083, -6.259], [0.001, -0.882, -6.307], [-4.557, -10.782, -5.065], [-3.039, -4.643, -5.037], [-1.521, -10.779, -5.068], [0.0, -4.644, -5.037], [-4.557, -7.505, -4.484], [-3.038, -1.377, -4.484], [-1.519, -7.505, -4.484], [0.0, -1.377, -4.484], [-4.557, -2.371, -4.196], [-3.038, -8.498, -4.196], [-1.519, -2.371, -4.196], [0.0, -8.498, -4.196], [-4.557, -4.28, -3.866], [-3.038, -10.408, -3.866], [-1.519, -4.28, -3.866], [0.0, -10.408, -3.866], [-4.557, -6.171, -3.178], [-3.038, -0.043, -3.178], [-1.519, -6.171, -3.178], [0.0, -0.043, -3.178], [-4.557, -10.242, -2.462], [-3.038, -4.115, -2.462], [-1.519, -10.242, -2.462], [0.0, -4.115, -2.462], [-4.557, -12.133, -1.775], [-3.038, -6.005, -1.775], [-1.519, -12.133, -1.775], [0.0, -6.005, -1.775], [-4.557, -1.787, -1.445], [-3.038, -7.915, -1.445], [-1.519, -1.787, -1.445], [0.0, -7.915, -1.445], [-4.557, -8.908, -1.156], [-3.038, -2.78, -1.156], [-1.519, -8.908, -1.156], [0.0, -2.78, -1.156], [-4.557, -5.652, -0.616], [-3.038, -11.78, -0.616], [-1.519, -5.652, -0.616], [0.0, -11.78, -0.616], [-4.557, -9.376, 0.616], [-3.038, -3.248, 0.616], [-1.519, -9.376, 0.616], [0.0, -3.248, 0.616], [-4.557, -6.119, 1.156], [-3.038, -12.247, 1.156], [-1.519, -6.119, 1.156], [0.0, -12.247, 1.156], [-4.557, -0.985, 1.445], [-3.038, -7.113, 1.445], [-1.519, -0.985, 1.445], [0.0, -7.113, 1.445], [-4.557, -2.894, 1.775], [-3.038, -9.022, 1.775], [-1.519, -2.894, 1.775], [0.0, -9.022, 1.775], [-4.557, -4.785, 2.462], [-3.038, -10.913, 2.462], [-1.519, -4.785, 2.462], [0.0, -10.913, 2.462], [-4.557, -8.857, 3.178], [-3.038, -2.729, 3.178], [-1.519, -8.857, 3.178], [0.0, -2.729, 3.178], [-4.557, -10.747, 3.866], [-3.038, -4.619, 3.866], [-1.519, -10.747, 3.866], [0.0, -4.619, 3.866], [-4.557, -0.401, 4.196], [-3.038, -6.529, 4.196], [-1.519, -0.401, 4.196], [0.0, -6.529, 4.196], [-4.557, -7.522, 4.484], [-3.038, -1.394, 4.484], [-1.519, -7.522, 4.484], [0.0, -1.394, 4.484], [-4.562, -4.252, 5.058], [-3.035, -10.392, 5.064], [-1.521, -4.255, 5.06], [0.006, -10.393, 5.056], [-4.58, -7.989, 6.271], [-3.016, -1.854, 6.282], [-1.549, -7.988, 6.272], [0.026, -1.855, 6.277], [-6.053, -10.851, 6.809], [-4.578, -4.707, 6.813], [-3.016, -10.848, 6.819], [-1.536, -4.708, 6.818], [-3.06, -5.692, 7.184], [-1.495, -11.836, 7.194], [-0.019, -5.703, 7.196], [-4.533, -11.835, 7.219], [-0.03, -7.635, 7.385], [-3.068, -7.621, 7.391], [-1.49, -1.505, 7.398], [-4.531, -1.509, 7.401], [-0.05, -9.509, 8.13], [-4.517, -3.382, 8.169], [-1.478, -3.376, 8.163], [-3.095, -9.522, 8.175], [-4.557, -7.455, 8.815], [-1.583, -7.45, 8.823], [-6.059, -1.333, 8.849], [-3.002, -1.316, 8.862], [-1.627, -9.314, 9.529], [-4.672, -9.31, 9.534], [-2.889, -3.173, 9.569], [-5.932, -3.185, 9.565], [-2.893, -5.061, 9.959], [-5.937, -5.083, 9.968], [-1.755, -11.213, 9.946], [-4.823, -11.202, 9.996], [-4.41, -6.089, 10.018], [-1.385, -6.114, 10.066], [-3.301, -12.208, 10.044], [-0.263, 0.002, 10.074], [-0.105, -8.838, 10.646], [-4.35, -2.738, 10.775], [-1.34, -2.91, 10.817], [-3.173, -9.075, 10.84], [-4.164, -6.706, 11.748], [-1.229, -6.783, 11.787], [-0.449, -0.638, 11.819], [-3.514, -0.31, 11.902], [-0.534, -10.593, 12.398], [-0.519, -8.653, 12.516], [-3.557, -8.408, 12.573], [-0.714, -2.472, 12.593], [-3.888, -2.366, 12.634], [-5.434, -4.077, 12.77], [-5.113, -11.71, 12.876], [-1.989, -11.73, 12.895], [-0.763, -5.525, 13.102], [-3.988, -5.44, 13.153], [-2.317, -3.972, 14.202], [-2.26, -9.629, 14.516], [-5.137, -9.598, 14.534], [-2.127, -1.257, 14.595], [-5.24, -1.228, 14.64], [-5.353, -6.802, 14.798], [-2.321, -6.81, 14.806], [-5.293, -3.975, 15.043], [-3.696, -11.564, 15.634], [-0.653, -11.536, 15.702], [-0.725, -8.457, 16.211], [-3.75, -8.445, 16.248], [-0.82, -5.399, 16.391], [-3.724, -5.407, 16.399], [-3.68, -2.466, 16.309], [-0.762, -2.457, 16.34], [-5.253, -10.126, 17.559], [-5.283, -7.033, 17.964], [-5.279, -3.909, 17.962], [-5.254, -0.74, 17.6], [-2.218, -10.105, 17.538], [-2.23, -7.062, 18.015], [-2.24, -3.944, 18.128], [-2.223, -0.676, 17.525], [-3.752, -8.755, 19.479], [-3.763, -5.52, 19.589], [-3.712, -2.141, 19.396], [-3.702, -11.519, 19.387], [-0.716, -8.761, 19.476], [-0.707, -5.512, 19.597], [-0.748, -2.136, 19.396], [-0.74, -11.521, 19.382], [-5.27, -10.082, 21.264], [-5.276, -7.099, 21.09], [-5.266, -3.789, 20.909], [-5.266, -0.806, 21.05], [-2.221, -10.099, 21.307], [-2.227, -7.087, 21.105], [-2.227, -3.828, 21.034], [-2.229, -0.863, 21.19]]}, "structure_relaxed_in_r2scan": {"lattice_angstrom": [[-6.077, 0.0, 0.0], [0.0, -12.256, 0.0], [-2.298, -2.746, 39.02]], "species": ["Ti", "Ti", "Ti", "Ti", "Ti", "Ti", "Ti", "Ti", "Ir", "Ir", "Ir", "Ir", "Ir", "Ir", "Ir", "Ir", "Ti", "Ti", "Ti", "Ti", "Ti", "Ti", "O", "O", "Ti", "Ti", "O", "O", "O", "O", "O", "O", "O", "O", "Ga", "Ga", "O", "O", "Ga", "Ga", "O", "O", "Ga", "Ga", "Ga", "Ga", "O", "O", "O", "O", "O", "O", "O", "O", "Ga", "Ga", "Ga", "Ga", "O", "O", "O", "O", "Ga", "Ga", "Ga", "Ga", "O", "O", "O", "O", "O", "O", "O", "O", "Ga", "Ga", "Ga", "Ga", "O", "O", "O", "O", "Ga", "Ga", "Ga", "Ga", "O", "O", "O", "O", "O", "O", "O", "O", "Ga", "Ga", "Ga", "Ga", "O", "O", "O", "O", "Ga", "Ga", "Ga", "Ga", "O", "O", "O", "O", "O", "O", "O", "O", "Ga", "Ga", "Ga", "Ga", "O", "O", "O", "O", "Ga", "Ga", "Ga", "Ga", "O", "O", "O", "O", "O", "O", "O", "O", "Ga", "Ga", "Ga", "Ga", "O", "O", "O", "O", "Ga", "Ga", "Ga", "Ga", "O", "O", "O", "O", "O", "O", "O", "O", "Ga", "Ga", "Ga", "Ga", "O", "O", "O", "O", "Ga", "Ga", "Ga", "Ga", "O", "O", "O", "O", "O", "O", "O", "O", "Ga", "Ga", "Ga", "Ga", "O", "O", "O", "O", "Ga", "Ga", "Ga", "Ga", "O", "O", "O", "O", "O", "O", "O", "O", "O", "Ti", "Ti", "Ti", "Ti", "O", "Ti", "Ti", "Ti", "Ti", "Ir", "Ir", "Ir", "Ir", "Ir", "Ir", "Ir", "Ir", "Ti", "Ti", "Ti", "Ti", "Ti", "Ti", "Ti", "Ti", "Ir", "Ir", "Ir", "Ir", "Ir", "Ir", "Ir", "Ir", "Ti", "Ti", "Ti", "Ti", "Ti", "Ti", "Ti", "Ti", "Ir", "Ir", "Ir", "Ir", "Ir", "Ir", "Ir", "Ir"], "cartesian_positions_angstrom": [[-1.571, -9.027, -16.41], [-4.484, -9.032, -16.416], [-1.512, -5.898, -16.272], [-4.429, -12.01, -16.395], [-1.654, -11.999, -16.391], [-4.549, -5.862, -16.271], [-1.568, -2.722, -16.416], [-4.53, -2.724, -16.355], [-6.074, -10.547, -14.992], [-0.057, -4.162, -14.96], [-3.03, -7.513, -14.834], [-2.984, -4.193, -14.932], [0.021, -7.507, -14.855], [-3.068, -1.258, -14.639], [-6.116, -1.192, -14.809], [-3.037, -10.708, -14.272], [-4.61, -9.036, -13.294], [-1.469, -8.979, -13.279], [-1.521, -2.762, -13.138], [-4.544, -3.204, -13.069], [-1.387, -11.96, -12.831], [-4.701, -12.01, -12.849], [-6.067, -10.44, -12.803], [-4.556, -5.049, -12.482], [-5.94, -6.367, -12.404], [-3.225, -6.411, -12.372], [-2.993, -2.76, -11.848], [0.002, -2.617, -11.868], [-1.546, -7.946, -11.724], [-4.544, -7.987, -11.7], [-1.521, -12.118, -10.893], [-4.562, -12.123, -10.898], [-0.017, -6.016, -10.531], [-3.02, -6.003, -10.52], [-1.523, -8.842, -10.099], [-4.557, -8.878, -10.059], [-3.031, -9.892, -9.969], [-0.01, -9.881, -9.95], [-3.024, -2.898, -10.035], [-6.075, -2.866, -10.061], [-4.562, -3.802, -9.676], [-1.498, -3.814, -9.658], [-3.041, -11.828, -9.693], [-0.002, -11.818, -9.667], [-4.559, -5.69, -9.41], [-1.516, -5.708, -9.396], [-3.036, -1.423, -8.896], [-6.076, -1.415, -8.889], [-4.555, -7.591, -8.738], [-1.52, -7.601, -8.728], [-4.556, -11.611, -8.215], [-1.52, -11.612, -8.21], [-3.039, -5.51, -7.997], [-6.073, -5.514, -8.003], [-4.556, -1.213, -7.459], [-1.52, -1.21, -7.456], [-3.038, -7.413, -7.365], [0.0, -7.415, -7.364], [-3.04, -9.344, -7.127], [-6.073, -9.342, -7.121], [-4.558, -3.115, -7.066], [-1.52, -3.113, -7.061], [-1.519, -10.334, -6.83], [-4.556, -10.34, -6.825], [-3.039, -4.12, -6.774], [-0.001, -4.12, -6.779], [-4.557, -7.058, -6.236], [-3.039, -0.869, -6.279], [-1.519, -7.055, -6.235], [0.002, -0.871, -6.279], [-4.557, -10.772, -5.033], [-3.038, -4.621, -5.014], [-1.519, -10.768, -5.036], [0.0, -4.62, -5.016], [-4.557, -7.505, -4.484], [-3.038, -1.377, -4.484], [-1.519, -7.505, -4.484], [0.0, -1.377, -4.484], [-4.557, -2.371, -4.196], [-3.038, -8.498, -4.196], [-1.519, -2.371, -4.196], [0.0, -8.498, -4.196], [-4.557, -4.28, -3.866], [-3.038, -10.408, -3.866], [-1.519, -4.28, -3.866], [0.0, -10.408, -3.866], [-4.557, -6.171, -3.178], [-3.038, -0.043, -3.178], [-1.519, -6.171, -3.178], [0.0, -0.043, -3.178], [-4.557, -10.242, -2.462], [-3.038, -4.115, -2.462], [-1.519, -10.242, -2.462], [0.0, -4.115, -2.462], [-4.557, -12.133, -1.775], [-3.038, -6.005, -1.775], [-1.519, -12.133, -1.775], [0.0, -6.005, -1.775], [-4.557, -1.787, -1.445], [-3.038, -7.915, -1.445], [-1.519, -1.787, -1.445], [0.0, -7.915, -1.445], [-4.557, -8.908, -1.156], [-3.038, -2.78, -1.156], [-1.519, -8.908, -1.156], [0.0, -2.78, -1.156], [-4.557, -5.652, -0.616], [-3.038, -11.78, -0.616], [-1.519, -5.652, -0.616], [0.0, -11.78, -0.616], [-4.557, -9.376, 0.616], [-3.038, -3.248, 0.616], [-1.519, -9.376, 0.616], [0.0, -3.248, 0.616], [-4.557, -6.119, 1.156], [-3.038, -12.247, 1.156], [-1.519, -6.119, 1.156], [0.0, -12.247, 1.156], [-4.557, -0.985, 1.445], [-3.038, -7.113, 1.445], [-1.519, -0.985, 1.445], [0.0, -7.113, 1.445], [-4.557, -2.894, 1.775], [-3.038, -9.022, 1.775], [-1.519, -2.894, 1.775], [0.0, -9.022, 1.775], [-4.557, -4.785, 2.462], [-3.038, -10.913, 2.462], [-1.519, -4.785, 2.462], [0.0, -10.913, 2.462], [-4.557, -8.857, 3.178], [-3.038, -2.729, 3.178], [-1.519, -8.857, 3.178], [0.0, -2.729, 3.178], [-4.557, -10.747, 3.866], [-3.038, -4.619, 3.866], [-1.519, -10.747, 3.866], [0.0, -4.619, 3.866], [-4.557, -0.401, 4.196], [-3.038, -6.529, 4.196], [-1.519, -0.401, 4.196], [0.0, -6.529, 4.196], [-4.557, -7.522, 4.484], [-3.038, -1.394, 4.484], [-1.519, -7.522, 4.484], [0.0, -1.394, 4.484], [-4.564, -4.272, 5.033], [-3.033, -10.404, 5.033], [-1.522, -4.275, 5.035], [0.006, -10.408, 5.029], [-4.581, -8.007, 6.244], [-3.012, -1.878, 6.258], [-1.547, -8.005, 6.246], [0.032, -1.88, 6.255], [-6.045, -10.874, 6.807], [-4.588, -4.724, 6.815], [-3.008, -10.871, 6.81], [-1.548, -4.724, 6.82], [-3.068, -5.723, 7.107], [-1.489, -11.873, 7.102], [-0.028, -5.73, 7.124], [-4.525, -11.872, 7.117], [-0.03, -7.66, 7.391], [-3.067, -7.648, 7.392], [-1.481, -1.538, 7.412], [-4.525, -1.542, 7.416], [-0.03, -9.518, 8.075], [-4.533, -3.4, 8.131], [-1.496, -3.389, 8.119], [-3.077, -9.532, 8.116], [-4.555, -7.463, 8.77], [-1.57, -7.455, 8.775], [-6.042, -1.347, 8.817], [-2.991, -1.33, 8.826], [-1.644, -9.322, 9.544], [-4.68, -9.32, 9.544], [-2.83, -3.193, 9.61], [-5.872, -3.187, 9.616], [-2.866, -5.102, 9.873], [-5.917, -5.111, 9.908], [-1.694, -11.233, 9.82], [-4.779, -11.228, 9.832], [-4.391, -6.108, 10.0], [-1.362, -6.146, 10.064], [-3.244, -12.192, 10.003], [-0.204, -0.006, 10.086], [-0.12, -8.869, 10.609], [-4.305, -2.781, 10.758], [-1.303, -2.946, 10.782], [-3.183, -9.085, 10.779], [-4.162, -6.742, 11.703], [-1.209, -6.852, 11.756], [-0.363, -0.728, 11.78], [-3.433, -0.207, 11.843], [-0.413, -10.696, 12.275], [-0.531, -8.738, 12.527], [-3.552, -8.417, 12.598], [-0.791, -2.574, 12.663], [-4.009, -2.569, 12.72], [-5.458, -4.124, 12.784], [-5.013, -11.752, 12.875], [-1.865, -11.868, 12.829], [-0.78, -5.602, 13.102], [-4.008, -5.524, 13.151], [-2.343, -4.02, 14.256], [-2.257, -9.723, 14.4], [-5.15, -9.65, 14.423], [-2.22, -1.275, 14.554], [-5.328, -1.246, 14.615], [-5.405, -6.846, 14.807], [-2.378, -6.896, 14.755], [-5.369, -4.02, 14.971], [-3.75, -11.628, 15.669], [-0.72, -11.598, 15.702], [-0.77, -8.515, 16.133], [-3.806, -8.511, 16.165], [-0.891, -5.442, 16.353], [-3.77, -5.458, 16.361], [-3.74, -2.518, 16.284], [-0.875, -2.521, 16.317], [-5.322, -10.188, 17.42], [-5.335, -7.115, 17.908], [-5.348, -3.998, 17.912], [-5.326, -0.831, 17.591], [-2.279, -10.106, 17.432], [-2.283, -7.133, 17.924], [-2.31, -4.086, 18.123], [-2.283, -0.645, 17.425], [-3.81, -8.868, 19.379], [-3.832, -5.616, 19.524], [-3.73, -2.243, 19.311], [-3.73, -11.592, 19.257], [-0.776, -8.881, 19.366], [-0.768, -5.61, 19.538], [-0.862, -2.234, 19.32], [-0.818, -11.583, 19.267], [-5.33, -10.112, 21.18], [-5.338, -7.163, 21.017], [-5.331, -3.858, 20.779], [-5.323, -0.888, 20.892], [-2.282, -10.192, 21.219], [-2.299, -7.194, 21.008], [-2.289, -3.975, 21.073], [-2.291, -1.0, 21.11]]}}, {"contact_face": "(001)", "contact_strains_percent": [0.9, -4.1], "area_angstrom2": 74.5, "formula": "Ga64Ir36O106Ti44", "electron_barrier_eV": -0.08, "hole_barrier_eV": 4.26, "interface_energy_J_per_m2": -1.65, "rough_electron_barriers_at_the_semiconductors_upper_and_lower_faces_from_the_field_in_its_middle_eV": [0.01, -0.16], "k_mesh": [4, 2, 1], "largest_force_eV_per_angstrom": 0.088, "relaxation_settled": true, "thickest_mixed_layer_angstrom": 0.0, "contact_atoms": 80, "contact_atoms_over_3.6_angstrom_from_the_semiconductors": 46, "structure_from_the_learned_potential": {"lattice_angstrom": [[-1.519, 6.128, 0.0], [-12.153, 0.0, 0.0], [0.715, 2.9, 39.817]], "species": ["Ir", "Ir", "Ir", "Ir", "Ir", "Ir", "Ir", "Ir", "Ir", "Ti", "Ti", "Ti", "Ti", "Ti", "Ti", "Ti", "Ti", "Ti", "O", "O", "O", "O", "O", "O", "O", "O", "O", "O", "Ga", "Ga", "Ga", "O", "Ga", "O", "O", "Ga", "Ga", "Ga", "Ga", "O", "O", "O", "O", "O", "O", "O", "O", "Ga", "Ga", "Ga", "Ga", "O", "O", "O", "O", "Ga", "Ga", "Ga", "Ga", "O", "O", "O", "O", "O", "O", "O", "O", "Ga", "Ga", "Ga", "Ga", "O", "O", "O", "O", "Ga", "Ga", "Ga", "Ga", "O", "O", "O", "O", "O", "O", "O", "O", "Ga", "Ga", "Ga", "Ga", "O", "O", "O", "O", "Ga", "Ga", "Ga", "Ga", "O", "O", "O", "O", "O", "O", "O", "O", "Ga", "Ga", "Ga", "Ga", "O", "O", "O", "O", "Ga", "Ga", "Ga", "Ga", "O", "O", "O", "O", "O", "O", "O", "O", "Ga", "Ga", "Ga", "Ga", "O", "O", "O", "O", "Ga", "Ga", "Ga", "Ga", "O", "O", "O", "O", "O", "O", "O", "O", "Ga", "Ga", "Ga", "Ga", "O", "O", "O", "O", "Ga", "Ga", "Ga", "Ga", "O", "O", "O", "O", "O", "O", "O", "O", "Ga", "Ga", "Ga", "Ga", "O", "O", "O", "Ga", "Ga", "Ga", "Ga", "O", "O", "O", "O", "O", "O", "O", "O", "O", "Ti", "O", "Ti", "Ti", "Ti", "Ti", "Ti", "Ti", "Ti", "Ir", "Ir", "Ir", "Ir", "Ir", "Ir", "Ir", "Ir", "Ir", "Ti", "Ti", "Ti", "Ti", "Ti", "Ti", "Ti", "Ti", "Ti", "Ir", "Ir", "Ir", "Ir", "Ir", "Ir", "Ir", "Ir", "Ir", "Ti", "Ti", "Ti", "Ti", "Ti", "Ti", "Ti", "Ti", "Ti", "Ir", "Ir", "Ir", "Ir", "Ir", "Ir", "Ir", "Ir", "Ir", "Ti", "Ti", "Ti", "Ti", "Ti", "Ti", "Ti", "Ti", "Ti"], "cartesian_positions_angstrom": [[-11.34, 1.673, -14.756], [-4.992, 3.082, -14.749], [-7.834, 3.778, -14.772], [-10.659, 4.441, -14.73], [-1.376, 5.124, -14.592], [-2.114, 2.359, -14.498], [-5.669, 0.362, -14.406], [-8.485, 1.016, -14.419], [-4.291, 5.804, -14.368], [-12.392, 3.413, -12.925], [-6.688, 2.333, -12.942], [-3.152, 4.019, -12.871], [-9.564, 2.763, -12.831], [-0.963, 0.67, -12.731], [-6.108, 4.87, -12.707], [-4.02, 1.326, -12.682], [-9.035, 5.437, -12.611], [-11.774, 6.054, -12.569], [-11.336, 1.69, -12.527], [-4.779, 3.404, -11.837], [-7.787, 3.763, -11.828], [-10.716, 4.189, -11.791], [-1.621, 3.885, -11.649], [-4.472, 0.095, -10.983], [-1.46, 0.212, -10.887], [-7.563, 0.072, -10.794], [-10.599, -0.006, -10.654], [-9.251, 2.305, -10.1], [-10.73, 3.431, -10.071], [-7.706, 3.278, -10.024], [-4.651, 3.221, -9.992], [-6.193, 2.242, -9.948], [-1.583, 3.266, -9.931], [-3.103, 2.247, -9.94], [-12.169, 2.337, -9.869], [-3.001, 0.356, -9.639], [-6.062, 0.356, -9.621], [-12.123, 0.414, -9.556], [-9.107, 0.413, -9.528], [-4.556, 4.674, -8.904], [-7.577, 4.675, -8.867], [-1.558, 4.692, -8.793], [-10.617, 4.696, -8.773], [-4.57, 0.59, -8.228], [-1.532, 0.611, -8.192], [-7.61, 0.619, -8.172], [-10.637, 0.621, -8.122], [-6.077, 4.862, -7.411], [-3.029, 4.868, -7.392], [-9.126, 4.876, -7.384], [-12.16, 4.886, -7.364], [-9.102, 2.938, -7.235], [-6.062, 2.93, -7.224], [-3.044, 2.925, -7.21], [-12.166, 2.953, -7.16], [-4.555, 1.914, -6.838], [-1.522, 1.931, -6.818], [-7.589, 1.947, -6.821], [-10.635, 1.97, -6.811], [-1.531, 5.24, -6.258], [-10.631, 5.228, -6.257], [-7.592, 5.211, -6.287], [-4.561, 5.211, -6.294], [-10.63, 1.502, -5.06], [-7.592, 1.496, -5.066], [-4.559, 1.48, -5.075], [-1.525, 1.48, -5.062], [-1.519, 4.751, -4.484], [-10.634, 4.751, -4.484], [-7.596, 4.751, -4.484], [-4.557, 4.751, -4.484], [-12.153, 3.757, -4.196], [-9.115, 3.757, -4.196], [-6.076, 3.757, -4.196], [-3.038, 3.757, -4.196], [-12.153, 1.848, -3.866], [-9.115, 1.848, -3.866], [-6.076, 1.848, -3.866], [-3.038, 1.848, -3.866], [-1.519, 6.085, -3.178], [-10.634, 6.085, -3.178], [-7.596, 6.085, -3.178], [-4.557, 6.085, -3.178], [-10.634, 2.013, -2.462], [-7.596, 2.013, -2.462], [-4.557, 2.013, -2.462], [-1.519, 2.013, -2.462], [-10.634, 0.123, -1.775], [-7.596, 0.123, -1.775], [-4.557, 0.123, -1.775], [-1.519, 0.123, -1.775], [-12.153, 4.341, -1.445], [-9.115, 4.341, -1.445], [-6.076, 4.341, -1.445], [-3.038, 4.341, -1.445], [-10.634, 3.348, -1.156], [-7.596, 3.348, -1.156], [-4.557, 3.348, -1.156], [-1.519, 3.348, -1.156], [-12.153, 0.476, -0.616], [-9.115, 0.476, -0.616], [-6.076, 0.476, -0.616], [-3.038, 0.476, -0.616], [-10.634, 2.88, 0.616], [-7.596, 2.88, 0.616], [-4.557, 2.88, 0.616], [-1.519, 2.88, 0.616], [-12.153, 0.008, 1.156], [-9.115, 0.008, 1.156], [-6.076, 0.008, 1.156], [-3.038, 0.008, 1.156], [-12.153, 5.143, 1.445], [-9.115, 5.143, 1.445], [-6.076, 5.143, 1.445], [-3.038, 5.143, 1.445], [-12.153, 3.233, 1.775], [-9.115, 3.233, 1.775], [-6.076, 3.233, 1.775], [-3.038, 3.233, 1.775], [-12.153, 1.343, 2.462], [-9.115, 1.343, 2.462], [-6.076, 1.343, 2.462], [-3.038, 1.343, 2.462], [-10.634, 3.399, 3.178], [-7.596, 3.399, 3.178], [-4.557, 3.399, 3.178], [-1.519, 3.399, 3.178], [-10.634, 1.509, 3.866], [-7.596, 1.509, 3.866], [-4.557, 1.509, 3.866], [-1.519, 1.509, 3.866], [-12.153, 5.727, 4.196], [-9.115, 5.727, 4.196], [-6.076, 5.727, 4.196], [-3.038, 5.727, 4.196], [-10.634, 4.734, 4.484], [-7.596, 4.734, 4.484], [-4.557, 4.734, 4.484], [-1.519, 4.734, 4.484], [-12.157, 1.853, 5.06], [-9.113, 1.876, 5.057], [-6.075, 1.885, 5.06], [-3.039, 1.864, 5.065], [-10.631, 4.242, 6.256], [-7.591, 4.265, 6.29], [-4.556, 4.276, 6.287], [-1.523, 4.268, 6.262], [-12.153, 1.389, 6.813], [-9.107, 1.423, 6.814], [-3.046, 1.413, 6.824], [-6.076, 1.436, 6.82], [-7.587, 0.416, 7.159], [-4.57, 0.412, 7.168], [-10.62, 0.412, 7.177], [-1.532, 0.426, 7.241], [-12.149, 4.606, 7.365], [-9.122, 4.611, 7.383], [-3.035, 4.617, 7.396], [-6.073, 4.618, 7.414], [-12.154, 2.734, 8.132], [-3.013, 2.747, 8.168], [-9.11, 2.748, 8.174], [-6.062, 2.763, 8.188], [-1.539, 4.806, 8.779], [-10.606, 4.789, 8.782], [-7.579, 4.793, 8.92], [-4.56, 4.801, 8.89], [-1.527, 2.956, 9.528], [-10.664, 2.944, 9.54], [-7.604, 2.966, 9.623], [-4.562, 2.975, 9.621], [-4.439, 1.075, 9.82], [-7.57, 1.067, 9.824], [-10.635, 1.029, 9.93], [-5.999, 0.153, 9.977], [-9.081, 0.069, 9.937], [-2.948, 0.071, 10.071], [-13.616, 6.075, 10.075], [-1.41, 1.08, 10.123], [-12.19, 3.421, 10.653], [-3.046, 3.286, 10.803], [-9.155, 3.15, 10.847], [-6.09, 3.11, 10.917], [-10.551, 5.586, 11.669], [-7.432, 6.21, 11.828], [-1.462, 5.405, 11.828], [-4.271, 5.694, 11.85], [-12.496, 3.6, 12.565], [-11.508, 1.817, 12.559], [-3.105, 4.034, 12.586], [-9.626, 2.861, 12.692], [-6.304, 2.222, 12.709], [-1.226, 0.747, 12.849], [-8.981, 5.622, 12.859], [-10.401, 0.156, 12.884], [-5.885, 5.365, 13.017], [-7.747, 3.904, 14.282], [-8.413, 1.238, 14.371], [-4.891, 3.261, 14.4], [-2.053, 2.587, 14.538], [-10.712, 4.601, 14.606], [-1.406, 5.311, 14.723], [-5.571, 0.55, 14.808], [-11.357, 1.924, 14.728], [-4.218, 5.99, 14.869], [-10.176, 0.263, 16.337], [-0.931, 0.94, 16.407], [-3.845, 1.619, 16.389], [-6.752, 2.268, 16.354], [-9.491, 2.934, 16.34], [-12.423, 3.606, 16.369], [-3.147, 4.228, 16.373], [-6.056, 4.846, 16.364], [-8.894, 5.603, 16.315], [-10.651, 4.619, 18.092], [-1.362, 5.308, 18.075], [-4.25, 5.98, 18.044], [-5.614, 0.525, 18.053], [-8.467, 1.21, 18.143], [-11.319, 1.903, 18.133], [-2.046, 2.588, 18.184], [-4.928, 3.256, 18.202], [-7.793, 3.924, 18.211], [-10.236, 0.187, 19.908], [-0.931, 0.867, 19.902], [-3.809, 1.515, 19.898], [-6.685, 2.18, 19.908], [-9.585, 2.892, 19.912], [-12.41, 3.624, 19.897], [-3.142, 4.341, 19.892], [-6.015, 5.019, 19.895], [-8.907, 5.652, 19.901], [-10.662, 4.612, 21.686], [-1.375, 5.302, 21.687], [-4.231, 5.995, 21.747], [-5.586, 0.544, 21.751], [-8.462, 1.205, 21.736], [-11.338, 1.891, 21.709], [-2.05, 2.589, 21.608], [-4.912, 3.269, 21.591], [-7.78, 3.935, 21.593], [-10.265, 0.145, 23.458], [-0.949, 0.901, 23.474], [-3.803, 1.667, 23.441], [-6.682, 2.332, 23.421], [-9.543, 2.919, 23.418], [-12.488, 3.559, 23.441], [-3.132, 4.24, 23.469], [-5.997, 4.917, 23.427], [-8.85, 5.581, 23.422]]}, "structure_relaxed_in_r2scan": {"lattice_angstrom": [[-1.519, 6.128, 0.0], [-12.153, 0.0, 0.0], [0.724, 2.909, 39.723]], "species": ["Ir", "Ir", "Ir", "Ir", "Ir", "Ir", "Ir", "Ir", "Ir", "Ti", "Ti", "Ti", "Ti", "Ti", "Ti", "Ti", "Ti", "Ti", "O", "O", "O", "O", "O", "O", "O", "O", "O", "O", "Ga", "Ga", "Ga", "O", "Ga", "O", "O", "Ga", "Ga", "Ga", "Ga", "O", "O", "O", "O", "O", "O", "O", "O", "Ga", "Ga", "Ga", "Ga", "O", "O", "O", "O", "Ga", "Ga", "Ga", "Ga", "O", "O", "O", "O", "O", "O", "O", "O", "Ga", "Ga", "Ga", "Ga", "O", "O", "O", "O", "Ga", "Ga", "Ga", "Ga", "O", "O", "O", "O", "O", "O", "O", "O", "Ga", "Ga", "Ga", "Ga", "O", "O", "O", "O", "Ga", "Ga", "Ga", "Ga", "O", "O", "O", "O", "O", "O", "O", "O", "Ga", "Ga", "Ga", "Ga", "O", "O", "O", "O", "Ga", "Ga", "Ga", "Ga", "O", "O", "O", "O", "O", "O", "O", "O", "Ga", "Ga", "Ga", "Ga", "O", "O", "O", "O", "Ga", "Ga", "Ga", "Ga", "O", "O", "O", "O", "O", "O", "O", "O", "Ga", "Ga", "Ga", "Ga", "O", "O", "O", "O", "Ga", "Ga", "Ga", "Ga", "O", "O", "O", "O", "O", "O", "O", "O", "Ga", "Ga", "Ga", "Ga", "O", "O", "O", "Ga", "Ga", "Ga", "Ga", "O", "O", "O", "O", "O", "O", "O", "O", "O", "Ti", "O", "Ti", "Ti", "Ti", "Ti", "Ti", "Ti", "Ti", "Ir", "Ir", "Ir", "Ir", "Ir", "Ir", "Ir", "Ir", "Ir", "Ti", "Ti", "Ti", "Ti", "Ti", "Ti", "Ti", "Ti", "Ti", "Ir", "Ir", "Ir", "Ir", "Ir", "Ir", "Ir", "Ir", "Ir", "Ti", "Ti", "Ti", "Ti", "Ti", "Ti", "Ti", "Ti", "Ti", "Ir", "Ir", "Ir", "Ir", "Ir", "Ir", "Ir", "Ir", "Ir", "Ti", "Ti", "Ti", "Ti", "Ti", "Ti", "Ti", "Ti", "Ti"], "cartesian_positions_angstrom": [[-11.358, 1.666, -14.813], [-5.031, 3.055, -14.673], [-7.851, 3.776, -14.707], [-10.646, 4.421, -14.752], [-1.417, 5.124, -14.623], [-2.158, 2.34, -14.536], [-5.695, 0.343, -14.364], [-8.484, 1.002, -14.353], [-4.331, 5.782, -14.378], [-12.429, 3.413, -12.941], [-6.74, 2.33, -12.914], [-3.162, 3.98, -12.942], [-9.611, 2.837, -12.931], [-1.007, 0.681, -12.796], [-6.088, 4.813, -12.703], [-4.058, 1.24, -12.687], [-9.017, 5.451, -12.637], [-11.817, 6.03, -12.658], [-11.349, 1.686, -12.62], [-4.73, 3.441, -11.772], [-7.784, 3.779, -11.77], [-10.739, 4.169, -11.753], [-1.65, 3.882, -11.646], [-4.472, 0.113, -10.906], [-1.443, 0.27, -10.87], [-7.546, 0.064, -10.758], [-10.582, 0.04, -10.685], [-9.221, 2.31, -9.972], [-10.702, 3.412, -10.061], [-7.683, 3.281, -9.995], [-4.623, 3.231, -9.961], [-6.167, 2.257, -9.863], [-1.567, 3.272, -9.946], [-3.083, 2.265, -9.815], [-12.156, 2.346, -9.825], [-2.97, 0.368, -9.649], [-6.03, 0.358, -9.637], [-12.101, 0.421, -9.6], [-9.081, 0.406, -9.573], [-4.544, 4.69, -8.853], [-7.571, 4.681, -8.816], [-1.543, 4.698, -8.783], [-10.619, 4.697, -8.755], [-4.569, 0.594, -8.164], [-1.522, 0.61, -8.151], [-7.614, 0.617, -8.128], [-10.642, 0.62, -8.106], [-6.076, 4.884, -7.403], [-3.026, 4.887, -7.398], [-9.124, 4.896, -7.389], [-12.156, 4.9, -7.385], [-9.104, 2.959, -7.143], [-6.062, 2.951, -7.136], [-3.041, 2.949, -7.114], [-12.163, 2.968, -7.093], [-4.553, 1.923, -6.83], [-1.519, 1.938, -6.82], [-7.59, 1.95, -6.819], [-10.635, 1.967, -6.819], [-1.525, 5.243, -6.24], [-10.634, 5.238, -6.236], [-7.594, 5.225, -6.255], [-4.557, 5.224, -6.263], [-10.631, 1.513, -5.036], [-7.592, 1.508, -5.037], [-4.558, 1.495, -5.041], [-1.522, 1.496, -5.036], [-1.519, 4.751, -4.484], [-10.634, 4.751, -4.484], [-7.596, 4.751, -4.484], [-4.557, 4.751, -4.484], [-12.153, 3.757, -4.196], [-9.115, 3.757, -4.196], [-6.076, 3.757, -4.196], [-3.038, 3.757, -4.196], [-12.153, 1.848, -3.866], [-9.115, 1.848, -3.866], [-6.076, 1.848, -3.866], [-3.038, 1.848, -3.866], [-1.519, 6.085, -3.178], [-10.634, 6.085, -3.178], [-7.596, 6.085, -3.178], [-4.557, 6.085, -3.178], [-10.634, 2.013, -2.462], [-7.596, 2.013, -2.462], [-4.557, 2.013, -2.462], [-1.519, 2.013, -2.462], [-10.634, 0.123, -1.775], [-7.596, 0.123, -1.775], [-4.557, 0.123, -1.775], [-1.519, 0.123, -1.775], [-12.153, 4.341, -1.445], [-9.115, 4.341, -1.445], [-6.076, 4.341, -1.445], [-3.038, 4.341, -1.445], [-10.634, 3.348, -1.156], [-7.596, 3.348, -1.156], [-4.557, 3.348, -1.156], [-1.519, 3.348, -1.156], [-12.153, 0.476, -0.616], [-9.115, 0.476, -0.616], [-6.076, 0.476, -0.616], [-3.038, 0.476, -0.616], [-10.634, 2.88, 0.616], [-7.596, 2.88, 0.616], [-4.557, 2.88, 0.616], [-1.519, 2.88, 0.616], [-12.153, 0.008, 1.156], [-9.115, 0.008, 1.156], [-6.076, 0.008, 1.156], [-3.038, 0.008, 1.156], [-12.153, 5.143, 1.445], [-9.115, 5.143, 1.445], [-6.076, 5.143, 1.445], [-3.038, 5.143, 1.445], [-12.153, 3.233, 1.775], [-9.115, 3.233, 1.775], [-6.076, 3.233, 1.775], [-3.038, 3.233, 1.775], [-12.153, 1.343, 2.462], [-9.115, 1.343, 2.462], [-6.076, 1.343, 2.462], [-3.038, 1.343, 2.462], [-10.634, 3.399, 3.178], [-7.596, 3.399, 3.178], [-4.557, 3.399, 3.178], [-1.519, 3.399, 3.178], [-10.634, 1.509, 3.866], [-7.596, 1.509, 3.866], [-4.557, 1.509, 3.866], [-1.519, 1.509, 3.866], [-12.153, 5.727, 4.196], [-9.115, 5.727, 4.196], [-6.076, 5.727, 4.196], [-3.038, 5.727, 4.196], [-10.634, 4.734, 4.484], [-7.596, 4.734, 4.484], [-4.557, 4.734, 4.484], [-1.519, 4.734, 4.484], [-12.156, 1.844, 5.035], [-9.113, 1.865, 5.029], [-6.075, 1.871, 5.031], [-3.039, 1.851, 5.039], [-10.631, 4.24, 6.237], [-7.59, 4.264, 6.265], [-4.551, 4.273, 6.262], [-1.52, 4.26, 6.24], [-12.15, 1.398, 6.82], [-9.108, 1.426, 6.816], [-3.046, 1.415, 6.829], [-6.078, 1.439, 6.822], [-7.589, 0.405, 7.074], [-4.57, 0.404, 7.097], [-10.62, 0.403, 7.099], [-1.527, 0.415, 7.164], [-12.15, 4.596, 7.381], [-9.12, 4.604, 7.395], [-3.032, 4.604, 7.406], [-6.07, 4.61, 7.422], [-12.15, 2.742, 8.112], [-3.005, 2.752, 8.135], [-9.116, 2.756, 8.138], [-6.058, 2.771, 8.145], [-1.529, 4.81, 8.753], [-10.613, 4.797, 8.764], [-7.59, 4.798, 8.879], [-4.566, 4.809, 8.853], [-1.539, 2.966, 9.576], [-10.678, 2.954, 9.581], [-7.628, 2.974, 9.641], [-4.566, 2.984, 9.654], [-4.448, 1.075, 9.765], [-7.57, 1.07, 9.727], [-10.639, 1.032, 9.856], [-6.01, 0.158, 9.969], [-9.08, 0.087, 9.934], [-2.957, 0.078, 10.07], [-13.614, 6.084, 10.066], [-1.415, 1.074, 10.056], [-12.193, 3.388, 10.672], [-3.047, 3.313, 10.774], [-9.172, 3.122, 10.833], [-6.111, 3.113, 10.871], [-10.533, 5.603, 11.64], [-7.463, 6.196, 11.796], [-1.43, 5.396, 11.785], [-4.275, 5.701, 11.825], [-12.451, 3.597, 12.644], [-11.455, 1.808, 12.638], [-3.086, 4.04, 12.637], [-9.604, 2.822, 12.739], [-6.358, 2.267, 12.699], [-1.172, 0.711, 12.866], [-8.997, 5.627, 12.893], [-10.388, 0.109, 12.905], [-5.904, 5.319, 12.958], [-7.729, 3.891, 14.284], [-8.403, 1.222, 14.386], [-4.895, 3.242, 14.359], [-2.103, 2.55, 14.443], [-10.677, 4.555, 14.607], [-1.454, 5.293, 14.75], [-5.528, 0.535, 14.696], [-11.357, 1.883, 14.812], [-4.238, 5.967, 14.768], [-10.155, 0.21, 16.275], [-1.052, 0.892, 16.39], [-3.895, 1.516, 16.429], [-6.64, 2.292, 16.35], [-9.378, 2.976, 16.298], [-12.506, 3.584, 16.31], [-3.261, 4.148, 16.37], [-6.069, 4.794, 16.38], [-8.763, 5.684, 16.313], [-10.65, 4.602, 17.915], [-1.383, 5.313, 17.926], [-4.229, 5.97, 18.155], [-5.616, 0.52, 18.209], [-8.472, 1.201, 18.034], [-11.309, 1.903, 17.895], [-2.032, 2.586, 18.176], [-4.91, 3.245, 18.294], [-7.821, 3.92, 18.247], [-10.278, 0.159, 19.869], [-0.711, 0.971, 19.841], [-3.742, 1.546, 19.85], [-6.8, 2.115, 19.866], [-9.72, 2.73, 19.868], [-12.311, 3.754, 19.846], [-3.011, 4.399, 19.852], [-6.074, 4.962, 19.849], [-9.15, 5.525, 19.873], [-10.69, 4.592, 21.815], [-1.398, 5.291, 21.77], [-4.224, 5.979, 21.516], [-5.617, 0.529, 21.529], [-8.458, 1.182, 21.754], [-11.352, 1.886, 21.821], [-2.035, 2.576, 21.495], [-4.921, 3.253, 21.394], [-7.823, 3.914, 21.466], [-10.268, 0.169, 23.422], [-1.091, 0.814, 23.384], [-3.831, 1.614, 23.314], [-6.593, 2.414, 23.337], [-9.459, 2.934, 23.367], [-12.595, 3.512, 23.402], [-3.291, 4.14, 23.376], [-5.986, 4.966, 23.312], [-8.744, 5.616, 23.347]]}}, {"contact_face": "(100)", "contact_strains_percent": [3.7, 0.9], "area_angstrom2": 74.5, "formula": "Ga66Ir28O105Ti35", "electron_barrier_eV": 0.04, "hole_barrier_eV": 4.15, "interface_energy_J_per_m2": -0.76, "k_mesh": [4, 4, 1], "largest_force_eV_per_angstrom": 0.07, "relaxation_settled": true, "thickest_mixed_layer_angstrom": 0.6, "contact_atoms": 63, "contact_atoms_over_3.6_angstrom_from_the_semiconductors": 34, "structure_from_the_learned_potential": {"lattice_angstrom": [[4.557, 6.128, 0.0], [-7.596, 6.128, 0.0], [3.112, 1.274, 37.646]], "species": ["Ti", "Ti", "Ti", "Ti", "Ti", "Ti", "Ti", "Ir", "Ir", "Ir", "Ir", "Ir", "Ir", "Ir", "Ti", "Ti", "Ti", "Ti", "Ti", "Ga", "Ti", "Ti", "O", "O", "O", "O", "O", "O", "O", "O", "O", "Ga", "Ga", "Ga", "O", "Ga", "O", "O", "Ga", "Ga", "Ga", "Ga", "O", "O", "O", "O", "O", "O", "O", "O", "Ga", "Ga", "Ga", "Ga", "O", "O", "O", "O", "Ga", "Ga", "Ga", "Ga", "O", "O", "O", "O", "O", "O", "O", "O", "Ga", "Ga", "Ga", "Ga", "O", "O", "O", "O", "Ga", "Ga", "Ga", "Ga", "O", "O", "O", "O", "O", "O", "O", "O", "Ga", "Ga", "Ga", "Ga", "O", "O", "O", "O", "Ga", "Ga", "Ga", "Ga", "O", "O", "O", "O", "O", "O", "O", "O", "Ga", "Ga", "Ga", "Ga", "O", "O", "O", "O", "Ga", "Ga", "Ga", "Ga", "O", "O", "O", "O", "O", "O", "O", "O", "Ga", "Ga", "Ga", "Ga", "O", "O", "O", "O", "Ga", "Ga", "Ga", "Ga", "O", "O", "O", "O", "O", "O", "O", "O", "Ga", "Ga", "Ga", "Ga", "O", "O", "O", "O", "Ga", "Ga", "Ga", "Ga", "O", "O", "O", "O", "O", "O", "O", "O", "Ga", "Ga", "Ga", "Ga", "O", "O", "Ga", "O", "Ga", "Ga", "Ga", "O", "O", "O", "O", "O", "O", "O", "O", "O", "Ti", "Ti", "Ti", "Ga", "O", "Ti", "Ti", "Ti", "Ti", "Ir", "Ir", "Ir", "Ir", "Ir", "Ir", "Ir", "Ti", "Ti", "Ti", "Ti", "Ti", "Ti", "Ti", "Ir", "Ir", "Ir", "Ir", "Ir", "Ir", "Ir", "Ti", "Ti", "Ti", "Ti", "Ti", "Ti", "Ti", "Ir", "Ir", "Ir", "Ir", "Ir", "Ir", "Ir"], "cartesian_positions_angstrom": [[0.074, 2.276, -16.072], [0.1, 9.283, -16.084], [-6.014, 5.873, -16.101], [-1.559, 4.952, -15.93], [-3.114, 7.655, -15.906], [-4.514, 10.261, -15.61], [1.452, 6.662, -15.345], [0.573, 4.324, -14.598], [-1.886, 9.97, -14.575], [-3.872, 5.465, -14.569], [-2.114, 2.84, -14.518], [-5.44, 7.963, -14.39], [4.157, 6.44, -14.342], [-1.194, 6.902, -14.229], [0.17, 8.918, -13.336], [-3.185, 8.388, -13.17], [2.814, 4.629, -12.787], [0.111, 2.746, -12.784], [-5.897, 5.761, -12.797], [2.381, 7.183, -12.687], [0.133, 5.648, -12.353], [-2.762, 5.189, -12.329], [-3.4, 9.753, -11.82], [-4.304, 4.008, -11.781], [-1.234, 4.168, -11.726], [1.326, 4.003, -11.67], [-6.081, 6.121, -10.881], [-3.039, 6.28, -10.83], [2.99, 6.157, -10.804], [0.015, 6.361, -10.631], [0.003, 2.246, -10.146], [-3.087, 9.389, -10.046], [0.033, 9.426, -10.078], [-1.472, 3.35, -10.045], [-1.518, 8.467, -9.999], [1.518, 3.294, -9.968], [1.585, 8.464, -9.936], [-4.605, 8.374, -9.851], [-0.026, 0.329, -9.691], [-4.605, 6.488, -9.6], [1.578, 6.554, -9.511], [-1.506, 6.598, -9.467], [-3.058, 10.786, -8.869], [-4.539, 4.678, -8.86], [-1.507, 4.71, -8.826], [1.504, 4.68, -8.787], [-6.105, 6.713, -8.212], [-3.027, 6.746, -8.173], [3.05, 6.735, -8.164], [0.008, 6.767, -8.106], [-1.528, 10.991, -7.416], [-3.036, 4.865, -7.396], [3.036, 4.858, -7.386], [0.007, 4.873, -7.376], [0.004, 2.918, -7.256], [-1.524, 9.067, -7.201], [-3.03, 2.945, -7.179], [-4.567, 9.054, -7.17], [-6.084, 8.038, -6.837], [-1.514, 1.94, -6.822], [-3.042, 8.074, -6.811], [0.004, 8.1, -6.79], [-3.037, 11.337, -6.282], [-4.564, 5.216, -6.286], [1.523, 5.225, -6.261], [-1.518, 5.213, -6.271], [-0.002, 7.62, -5.046], [-1.516, 1.492, -5.063], [-3.037, 7.609, -5.058], [-6.082, 7.611, -5.069], [-3.038, 10.878, -4.484], [-4.557, 4.751, -4.484], [1.519, 4.751, -4.484], [-1.519, 4.751, -4.484], [0.0, 3.757, -4.196], [-4.557, 9.885, -4.196], [-3.038, 3.757, -4.196], [-1.519, 9.885, -4.196], [0.0, 1.848, -3.866], [-4.557, 7.976, -3.866], [1.519, 7.976, -3.866], [-1.519, 7.976, -3.866], [-3.038, 12.213, -3.178], [-4.557, 6.085, -3.178], [1.519, 6.085, -3.178], [-1.519, 6.085, -3.178], [0.0, 8.141, -2.462], [-1.519, 2.013, -2.462], [-3.038, 8.141, -2.462], [-6.076, 8.141, -2.462], [0.0, 6.251, -1.775], [3.038, 6.251, -1.775], [-3.038, 6.251, -1.775], [-6.076, 6.251, -1.775], [0.0, 4.341, -1.445], [3.038, 4.341, -1.445], [-3.038, 4.341, -1.445], [-1.519, 10.469, -1.445], [0.0, 9.476, -1.156], [-1.519, 3.348, -1.156], [-3.038, 9.476, -1.156], [1.519, 3.348, -1.156], [0.0, 0.476, -0.616], [-4.557, 6.604, -0.616], [1.519, 6.604, -0.616], [-1.519, 6.604, -0.616], [0.0, 9.008, 0.616], [-1.519, 2.88, 0.616], [-3.038, 9.008, 0.616], [1.519, 2.88, 0.616], [0.0, 0.008, 1.156], [-4.557, 6.136, 1.156], [1.519, 6.136, 1.156], [-1.519, 6.136, 1.156], [0.0, 5.143, 1.445], [3.038, 5.143, 1.445], [-3.038, 5.143, 1.445], [-6.076, 5.143, 1.445], [0.0, 3.233, 1.775], [-4.557, 9.361, 1.775], [-3.038, 3.233, 1.775], [-1.519, 9.361, 1.775], [0.0, 1.343, 2.462], [-4.557, 7.471, 2.462], [1.519, 7.471, 2.462], [-1.519, 7.471, 2.462], [0.0, 9.527, 3.178], [-1.519, 3.399, 3.178], [-3.038, 9.527, 3.178], [1.519, 3.399, 3.178], [0.0, 7.636, 3.866], [-1.519, 1.509, 3.866], [-3.038, 7.636, 3.866], [-6.076, 7.636, 3.866], [0.0, 5.727, 4.196], [3.038, 5.727, 4.196], [-3.038, 5.727, 4.196], [-6.076, 5.727, 4.196], [-4.557, 4.734, 4.484], [-1.519, 4.734, 4.484], [-3.038, 10.861, 4.484], [1.519, 4.734, 4.484], [-0.0, 1.874, 5.066], [-4.552, 8.0, 5.069], [1.521, 7.996, 5.048], [-1.524, 7.986, 5.067], [-4.56, 4.255, 6.256], [-1.516, 4.278, 6.278], [-3.045, 10.391, 6.276], [1.524, 4.263, 6.286], [1.519, 7.52, 6.793], [-1.522, 7.54, 6.826], [0.005, 1.422, 6.825], [-4.551, 7.578, 6.834], [-0.003, 6.54, 7.18], [-6.065, 6.562, 7.182], [3.044, 6.544, 7.191], [-3.045, 6.567, 7.266], [-1.52, 10.75, 7.372], [-3.043, 4.61, 7.373], [3.041, 4.62, 7.411], [0.001, 4.621, 7.409], [-3.044, 2.725, 8.117], [-1.532, 8.878, 8.161], [-0.008, 2.75, 8.193], [-4.54, 8.89, 8.222], [-4.546, 4.793, 8.762], [-3.009, 10.954, 8.838], [1.495, 4.809, 8.863], [-1.536, 4.787, 8.852], [-1.523, 2.912, 9.495], [-0.042, 9.062, 9.509], [-3.015, 9.165, 9.666], [1.576, 2.996, 9.642], [-0.075, 7.163, 9.921], [-6.067, 7.216, 9.899], [-4.563, 6.208, 9.894], [3.039, 7.172, 9.946], [1.487, 6.224, 10.036], [0.013, 0.064, 10.048], [-1.581, 6.158, 10.07], [-3.065, 7.263, 10.158], [-3.048, 3.12, 10.676], [-1.465, 9.439, 10.797], [-4.529, 9.58, 10.86], [0.042, 3.175, 10.906], [-4.331, 5.441, 11.567], [-1.736, 5.323, 11.732], [1.345, 5.593, 11.779], [-3.013, 11.852, 11.84], [-0.177, 4.399, 12.327], [-3.162, 3.965, 12.353], [3.124, 4.308, 12.668], [-1.014, 8.625, 12.637], [-5.507, 7.308, 12.683], [-3.524, 6.973, 12.737], [-5.864, 5.148, 12.797], [0.164, 1.321, 13.049], [1.286, 6.907, 13.326], [-1.878, 2.772, 14.253], [-2.679, 9.458, 14.36], [-0.99, 6.887, 14.485], [0.849, 4.261, 14.568], [3.392, 5.98, 14.618], [-3.658, 5.412, 14.6], [-5.204, 7.919, 14.688], [-0.01, 9.194, 15.241], [-6.128, 5.588, 15.684], [0.054, 2.062, 15.887], [-1.482, 4.769, 15.892], [-4.643, 10.03, 16.111], [1.367, 6.621, 16.067], [-3.09, 7.459, 16.088], [-0.875, 6.828, 17.371], [-3.859, 5.071, 17.382], [-2.068, 9.603, 17.265], [-5.462, 7.693, 17.474], [4.009, 6.106, 17.41], [0.598, 4.152, 17.474], [-2.104, 2.589, 17.353], [-3.107, 7.31, 18.882], [-6.036, 5.512, 18.835], [-4.43, 9.839, 18.807], [-0.066, 2.085, 19.066], [1.699, 6.262, 18.703], [-1.645, 4.751, 18.928], [0.139, 8.931, 18.56], [-0.539, 6.873, 20.167], [-3.936, 4.907, 20.262], [-2.051, 9.483, 20.226], [-5.464, 7.532, 20.408], [3.945, 5.949, 20.281], [0.927, 4.176, 20.274], [-2.381, 2.297, 20.31]]}, "structure_relaxed_in_r2scan": {"lattice_angstrom": [[4.557, 6.128, 0.0], [-7.596, 6.128, 0.0], [3.236, 1.045, 37.652]], "species": ["Ti", "Ti", "Ti", "Ti", "Ti", "Ti", "Ti", "Ir", "Ir", "Ir", "Ir", "Ir", "Ir", "Ir", "Ti", "Ti", "Ti", "Ti", "Ti", "Ga", "Ti", "Ti", "O", "O", "O", "O", "O", "O", "O", "O", "O", "Ga", "Ga", "Ga", "O", "Ga", "O", "O", "Ga", "Ga", "Ga", "Ga", "O", "O", "O", "O", "O", "O", "O", "O", "Ga", "Ga", "Ga", "Ga", "O", "O", "O", "O", "Ga", "Ga", "Ga", "Ga", "O", "O", "O", "O", "O", "O", "O", "O", "Ga", "Ga", "Ga", "Ga", "O", "O", "O", "O", "Ga", "Ga", "Ga", "Ga", "O", "O", "O", "O", "O", "O", "O", "O", "Ga", "Ga", "Ga", "Ga", "O", "O", "O", "O", "Ga", "Ga", "Ga", "Ga", "O", "O", "O", "O", "O", "O", "O", "O", "Ga", "Ga", "Ga", "Ga", "O", "O", "O", "O", "Ga", "Ga", "Ga", "Ga", "O", "O", "O", "O", "O", "O", "O", "O", "Ga", "Ga", "Ga", "Ga", "O", "O", "O", "O", "Ga", "Ga", "Ga", "Ga", "O", "O", "O", "O", "O", "O", "O", "O", "Ga", "Ga", "Ga", "Ga", "O", "O", "O", "O", "Ga", "Ga", "Ga", "Ga", "O", "O", "O", "O", "O", "O", "O", "O", "Ga", "Ga", "Ga", "Ga", "O", "O", "Ga", "O", "Ga", "Ga", "Ga", "O", "O", "O", "O", "O", "O", "O", "O", "O", "Ti", "Ti", "Ti", "Ga", "O", "Ti", "Ti", "Ti", "Ti", "Ir", "Ir", "Ir", "Ir", "Ir", "Ir", "Ir", "Ti", "Ti", "Ti", "Ti", "Ti", "Ti", "Ti", "Ir", "Ir", "Ir", "Ir", "Ir", "Ir", "Ir", "Ti", "Ti", "Ti", "Ti", "Ti", "Ti", "Ti", "Ir", "Ir", "Ir", "Ir", "Ir", "Ir", "Ir"], "cartesian_positions_angstrom": [[0.018, 2.491, -16.088], [0.023, 9.55, -16.099], [-6.065, 6.071, -16.131], [-1.617, 5.211, -15.903], [-3.16, 7.867, -15.927], [-4.57, 10.488, -15.602], [1.344, 6.935, -15.618], [0.574, 4.587, -14.601], [-2.004, 10.217, -14.532], [-3.972, 5.679, -14.504], [-2.223, 3.072, -14.587], [-5.497, 8.166, -14.456], [4.085, 6.67, -14.339], [-1.195, 7.167, -14.27], [0.091, 9.134, -13.359], [-3.273, 8.457, -13.214], [2.844, 4.92, -12.6], [0.112, 2.895, -12.887], [-5.99, 6.037, -12.86], [2.142, 7.372, -12.939], [0.055, 5.741, -12.384], [-2.774, 5.274, -12.374], [-3.454, 9.749, -11.798], [-4.184, 3.977, -11.712], [-1.238, 4.168, -11.749], [1.32, 4.053, -11.679], [-6.048, 6.147, -10.878], [-3.005, 6.273, -10.747], [3.056, 5.963, -10.711], [0.038, 6.321, -10.573], [0.009, 2.227, -10.094], [-3.069, 9.382, -10.054], [0.075, 9.384, -10.061], [-1.463, 3.344, -10.092], [-1.495, 8.47, -9.916], [1.532, 3.281, -10.021], [1.627, 8.42, -9.858], [-4.59, 8.377, -9.771], [0.022, 0.307, -9.696], [-4.578, 6.475, -9.626], [1.618, 6.498, -9.545], [-1.496, 6.58, -9.475], [-3.006, 10.749, -8.813], [-4.525, 4.655, -8.826], [-1.502, 4.666, -8.801], [1.512, 4.626, -8.753], [-6.086, 6.692, -8.18], [-3.005, 6.724, -8.12], [3.053, 6.697, -8.129], [0.003, 6.731, -8.059], [-1.515, 10.97, -7.426], [-3.027, 4.849, -7.411], [3.047, 4.838, -7.398], [0.012, 4.853, -7.395], [0.007, 2.899, -7.168], [-1.512, 9.058, -7.1], [-3.031, 2.933, -7.097], [-4.554, 9.045, -7.074], [-6.073, 8.02, -6.843], [-1.516, 1.914, -6.829], [-3.03, 8.052, -6.806], [0.009, 8.066, -6.785], [-3.029, 11.335, -6.258], [-4.556, 5.21, -6.263], [1.528, 5.21, -6.243], [-1.512, 5.192, -6.251], [0.001, 7.618, -5.011], [-1.517, 1.498, -5.034], [-3.034, 7.612, -5.023], [-6.078, 7.618, -5.04], [-3.038, 10.878, -4.484], [-4.557, 4.751, -4.484], [1.519, 4.751, -4.484], [-1.519, 4.751, -4.484], [0.0, 3.757, -4.196], [-4.557, 9.885, -4.196], [-3.038, 3.757, -4.196], [-1.519, 9.885, -4.196], [0.0, 1.848, -3.866], [-4.557, 7.976, -3.866], [1.519, 7.976, -3.866], [-1.519, 7.976, -3.866], [-3.038, 12.213, -3.178], [-4.557, 6.085, -3.178], [1.519, 6.085, -3.178], [-1.519, 6.085, -3.178], [0.0, 8.141, -2.462], [-1.519, 2.013, -2.462], [-3.038, 8.141, -2.462], [-6.076, 8.141, -2.462], [0.0, 6.251, -1.775], [3.038, 6.251, -1.775], [-3.038, 6.251, -1.775], [-6.076, 6.251, -1.775], [0.0, 4.341, -1.445], [3.038, 4.341, -1.445], [-3.038, 4.341, -1.445], [-1.519, 10.469, -1.445], [0.0, 9.476, -1.156], [-1.519, 3.348, -1.156], [-3.038, 9.476, -1.156], [1.519, 3.348, -1.156], [0.0, 0.476, -0.616], [-4.557, 6.604, -0.616], [1.519, 6.604, -0.616], [-1.519, 6.604, -0.616], [0.0, 9.008, 0.616], [-1.519, 2.88, 0.616], [-3.038, 9.008, 0.616], [1.519, 2.88, 0.616], [0.0, 0.008, 1.156], [-4.557, 6.136, 1.156], [1.519, 6.136, 1.156], [-1.519, 6.136, 1.156], [0.0, 5.143, 1.445], [3.038, 5.143, 1.445], [-3.038, 5.143, 1.445], [-6.076, 5.143, 1.445], [0.0, 3.233, 1.775], [-4.557, 9.361, 1.775], [-3.038, 3.233, 1.775], [-1.519, 9.361, 1.775], [0.0, 1.343, 2.462], [-4.557, 7.471, 2.462], [1.519, 7.471, 2.462], [-1.519, 7.471, 2.462], [0.0, 9.527, 3.178], [-1.519, 3.399, 3.178], [-3.038, 9.527, 3.178], [1.519, 3.399, 3.178], [0.0, 7.636, 3.866], [-1.519, 1.509, 3.866], [-3.038, 7.636, 3.866], [-6.076, 7.636, 3.866], [0.0, 5.727, 4.196], [3.038, 5.727, 4.196], [-3.038, 5.727, 4.196], [-6.076, 5.727, 4.196], [-4.557, 4.734, 4.484], [-1.519, 4.734, 4.484], [-3.038, 10.861, 4.484], [1.519, 4.734, 4.484], [-0.003, 1.859, 5.035], [-4.554, 7.988, 5.038], [1.52, 7.986, 5.018], [-1.523, 7.979, 5.031], [-4.562, 4.257, 6.234], [-1.524, 4.273, 6.251], [-3.05, 10.391, 6.254], [1.52, 4.253, 6.258], [1.515, 7.52, 6.79], [-1.523, 7.537, 6.816], [-0.004, 1.421, 6.826], [-4.559, 7.573, 6.832], [-0.005, 6.522, 7.079], [-6.074, 6.552, 7.096], [3.038, 6.53, 7.109], [-3.049, 6.556, 7.17], [-1.525, 10.741, 7.387], [-3.047, 4.603, 7.389], [3.035, 4.612, 7.423], [-0.006, 4.611, 7.415], [-3.05, 2.728, 8.078], [-1.527, 8.879, 8.105], [-0.033, 2.755, 8.144], [-4.55, 8.89, 8.178], [-4.564, 4.806, 8.739], [-3.012, 10.956, 8.816], [1.495, 4.81, 8.814], [-1.55, 4.801, 8.814], [-1.522, 2.916, 9.527], [-0.04, 9.044, 9.508], [-3.039, 9.151, 9.678], [1.565, 3.003, 9.668], [-0.078, 7.129, 9.813], [-6.093, 7.214, 9.833], [-4.602, 6.188, 9.937], [3.031, 7.15, 9.883], [1.48, 6.206, 10.04], [0.001, 0.047, 10.082], [-1.59, 6.156, 10.082], [-3.093, 7.238, 10.083], [-3.06, 3.144, 10.632], [-1.475, 9.347, 10.736], [-4.544, 9.61, 10.806], [0.004, 3.234, 10.814], [-4.382, 5.403, 11.572], [-1.804, 5.394, 11.759], [1.291, 5.609, 11.764], [-2.978, 11.839, 11.858], [-0.242, 4.365, 12.372], [-3.186, 3.942, 12.392], [3.126, 4.286, 12.702], [-1.039, 8.651, 12.631], [-5.428, 7.342, 12.64], [-3.446, 6.883, 12.735], [-5.842, 5.2, 12.926], [0.227, 1.347, 13.115], [1.27, 6.908, 13.308], [-1.887, 2.718, 14.27], [-2.659, 9.444, 14.378], [-0.968, 6.887, 14.482], [0.892, 4.219, 14.512], [3.427, 5.953, 14.57], [-3.652, 5.344, 14.591], [-5.183, 7.892, 14.647], [-0.022, 9.159, 15.34], [-6.145, 5.568, 15.708], [0.076, 2.066, 15.907], [-1.453, 4.739, 15.866], [-4.627, 10.006, 16.083], [1.388, 6.586, 16.044], [-3.091, 7.438, 16.087], [-0.83, 6.793, 17.373], [-3.822, 5.052, 17.362], [-2.048, 9.59, 17.281], [-5.432, 7.687, 17.461], [4.014, 6.082, 17.402], [0.625, 4.169, 17.424], [-2.085, 2.551, 17.345], [-3.105, 7.302, 18.888], [-6.004, 5.503, 18.828], [-4.358, 9.818, 18.776], [-0.01, 2.122, 19.025], [1.724, 6.274, 18.715], [-1.603, 4.753, 18.896], [0.161, 8.916, 18.568], [-0.484, 6.859, 20.201], [-3.895, 4.897, 20.268], [-2.013, 9.473, 20.221], [-5.43, 7.499, 20.393], [3.946, 5.923, 20.27], [1.001, 4.228, 20.233], [-2.321, 2.306, 20.305]]}}, {"contact_face": "(100)", "contact_strains_percent": [5.7, -0.9], "area_angstrom2": 74.5, "formula": "Ga65Ir28O106Ti35", "electron_barrier_eV": 0.05, "hole_barrier_eV": 4.13, "interface_energy_J_per_m2": -1.25, "rough_electron_barriers_at_the_semiconductors_upper_and_lower_faces_from_the_field_in_its_middle_eV": [-0.13, 0.24], "k_mesh": [4, 4, 1], "largest_force_eV_per_angstrom": 0.085, "relaxation_settled": true, "thickest_mixed_layer_angstrom": 0.5, "contact_atoms": 63, "contact_atoms_over_3.6_angstrom_from_the_semiconductors": 34, "structure_from_the_learned_potential": {"lattice_angstrom": [[4.557, 6.128, 0.0], [-7.596, 6.128, 0.0], [0.454, -0.862, 37.446]], "species": ["Ti", "Ti", "Ti", "Ti", "Ti", "Ti", "Ti", "Ir", "Ir", "Ir", "Ir", "Ir", "Ir", "Ir", "Ti", "Ti", "Ti", "Ti", "Ti", "Ti", "O", "Ti", "O", "O", "O", "O", "O", "O", "O", "O", "Ga", "O", "Ga", "Ga", "Ga", "O", "O", "O", "Ga", "Ga", "Ga", "Ga", "O", "O", "O", "O", "O", "O", "O", "O", "Ga", "Ga", "Ga", "Ga", "O", "O", "O", "O", "Ga", "Ga", "Ga", "Ga", "O", "O", "O", "O", "O", "O", "O", "O", "Ga", "Ga", "Ga", "Ga", "O", "O", "O", "O", "Ga", "Ga", "Ga", "Ga", "O", "O", "O", "O", "O", "O", "O", "O", "Ga", "Ga", "Ga", "Ga", "O", "O", "O", "O", "Ga", "Ga", "Ga", "Ga", "O", "O", "O", "O", "O", "O", "O", "O", "Ga", "Ga", "Ga", "Ga", "O", "O", "O", "O", "Ga", "Ga", "Ga", "Ga", "O", "O", "O", "O", "O", "O", "O", "O", "Ga", "Ga", "Ga", "Ga", "O", "O", "O", "O", "Ga", "Ga", "Ga", "Ga", "O", "O", "O", "O", "O", "O", "O", "O", "Ga", "Ga", "Ga", "Ga", "O", "O", "O", "O", "Ga", "Ga", "Ga", "Ga", "O", "O", "O", "O", "O", "O", "O", "O", "Ga", "Ga", "Ga", "Ga", "O", "O", "Ga", "Ga", "O", "O", "Ga", "Ga", "O", "O", "O", "O", "O", "O", "O", "O", "Ti", "Ti", "O", "Ti", "Ti", "Ti", "Ga", "Ti", "Ti", "Ir", "Ir", "Ir", "Ir", "Ir", "Ir", "Ir", "Ti", "Ti", "Ti", "Ti", "Ti", "Ti", "Ti", "Ir", "Ir", "Ir", "Ir", "Ir", "Ir", "Ir", "Ti", "Ti", "Ti", "Ti", "Ti", "Ti", "Ti", "Ir", "Ir", "Ir", "Ir", "Ir", "Ir", "Ir"], "cartesian_positions_angstrom": [[3.224, 6.506, -15.888], [0.223, 7.374, -15.83], [-6.006, 5.532, -15.766], [-3.371, 4.605, -15.745], [-0.69, 3.84, -15.715], [2.059, 3.151, -15.685], [-2.68, 8.396, -15.621], [-0.714, 9.41, -14.453], [1.323, 5.438, -14.402], [-1.546, 6.068, -14.343], [-3.411, 10.848, -14.344], [-2.516, 2.209, -14.286], [0.431, 1.479, -14.269], [-4.32, 6.898, -14.173], [-4.732, 9.238, -13.022], [0.038, 3.701, -13.01], [-2.865, 4.37, -12.92], [3.203, 6.496, -12.749], [0.229, 7.028, -12.619], [-5.795, 5.609, -12.602], [-0.929, 8.448, -12.457], [-2.574, 7.474, -12.296], [-3.361, 9.153, -11.752], [-4.388, 4.464, -11.752], [1.486, 3.601, -11.774], [-1.417, 3.968, -11.75], [3.039, 6.267, -10.854], [0.038, 6.348, -10.836], [-6.118, 6.201, -10.8], [-2.94, 6.476, -10.756], [-0.042, 9.547, -10.234], [1.456, 8.482, -10.061], [-1.562, 3.321, -10.033], [1.447, 3.253, -9.976], [-3.13, 9.321, -9.912], [-0.08, 2.28, -9.858], [-1.491, 8.528, -9.802], [-4.672, 8.388, -9.622], [1.527, 6.571, -9.588], [-0.025, 0.388, -9.576], [-4.576, 6.507, -9.543], [-1.455, 6.599, -9.483], [-3.102, 10.808, -8.868], [-4.532, 4.705, -8.876], [1.488, 4.71, -8.869], [-1.509, 4.724, -8.857], [3.005, 6.745, -8.185], [0.018, 6.761, -8.155], [-6.123, 6.695, -8.137], [-3.018, 6.754, -8.127], [-3.032, 4.875, -7.406], [3.022, 4.872, -7.389], [0.005, 4.868, -7.392], [-1.524, 10.994, -7.38], [-3.023, 2.943, -7.228], [0.011, 2.937, -7.181], [-1.533, 9.087, -7.142], [-4.565, 9.084, -7.086], [-1.515, 1.946, -6.822], [-6.078, 8.052, -6.808], [0.006, 8.108, -6.819], [-3.044, 8.075, -6.78], [-3.053, 11.355, -6.276], [-4.551, 5.208, -6.28], [1.513, 5.235, -6.274], [-1.513, 5.209, -6.277], [0.003, 7.628, -5.066], [-1.521, 1.491, -5.065], [-3.036, 7.592, -5.038], [-6.08, 7.596, -5.05], [-3.038, 10.878, -4.484], [-4.557, 4.751, -4.484], [1.519, 4.751, -4.484], [-1.519, 4.751, -4.484], [0.0, 3.757, -4.196], [-4.557, 9.885, -4.196], [-3.038, 3.757, -4.196], [-1.519, 9.885, -4.196], [0.0, 1.848, -3.866], [-4.557, 7.976, -3.866], [1.519, 7.976, -3.866], [-1.519, 7.976, -3.866], [-3.038, 12.213, -3.178], [-4.557, 6.085, -3.178], [1.519, 6.085, -3.178], [-1.519, 6.085, -3.178], [0.0, 8.141, -2.462], [-1.519, 2.013, -2.462], [-3.038, 8.141, -2.462], [-6.076, 8.141, -2.462], [0.0, 6.251, -1.775], [3.038, 6.251, -1.775], [-3.038, 6.251, -1.775], [-6.076, 6.251, -1.775], [0.0, 4.341, -1.445], [3.038, 4.341, -1.445], [-3.038, 4.341, -1.445], [-1.519, 10.469, -1.445], [0.0, 9.476, -1.156], [-1.519, 3.348, -1.156], [-3.038, 9.476, -1.156], [1.519, 3.348, -1.156], [0.0, 0.476, -0.616], [-4.557, 6.604, -0.616], [1.519, 6.604, -0.616], [-1.519, 6.604, -0.616], [0.0, 9.008, 0.616], [-1.519, 2.88, 0.616], [-3.038, 9.008, 0.616], [1.519, 2.88, 0.616], [0.0, 0.008, 1.156], [-4.557, 6.136, 1.156], [1.519, 6.136, 1.156], [-1.519, 6.136, 1.156], [0.0, 5.143, 1.445], [3.038, 5.143, 1.445], [-3.038, 5.143, 1.445], [-6.076, 5.143, 1.445], [0.0, 3.233, 1.775], [-4.557, 9.361, 1.775], [-3.038, 3.233, 1.775], [-1.519, 9.361, 1.775], [0.0, 1.343, 2.462], [-4.557, 7.471, 2.462], [1.519, 7.471, 2.462], [-1.519, 7.471, 2.462], [0.0, 9.527, 3.178], [-1.519, 3.399, 3.178], [-3.038, 9.527, 3.178], [1.519, 3.399, 3.178], [0.0, 7.636, 3.866], [-1.519, 1.509, 3.866], [-3.038, 7.636, 3.866], [-6.076, 7.636, 3.866], [0.0, 5.727, 4.196], [3.038, 5.727, 4.196], [-3.038, 5.727, 4.196], [-6.076, 5.727, 4.196], [-4.557, 4.734, 4.484], [-1.519, 4.734, 4.484], [-3.038, 10.861, 4.484], [1.519, 4.734, 4.484], [-0.005, 1.862, 5.075], [-4.557, 7.997, 5.062], [1.52, 8.001, 5.055], [-1.517, 8.007, 5.054], [-4.563, 4.252, 6.276], [-1.514, 4.249, 6.267], [-3.037, 10.397, 6.285], [1.523, 4.264, 6.266], [-1.517, 7.552, 6.804], [1.523, 7.558, 6.807], [-4.563, 7.527, 6.818], [-0.001, 1.421, 6.84], [-6.085, 6.534, 7.166], [-3.031, 6.538, 7.16], [0.006, 6.555, 7.181], [3.03, 6.557, 7.23], [0.009, 4.619, 7.374], [-3.04, 4.616, 7.374], [3.038, 4.609, 7.39], [-1.521, 10.741, 7.413], [-4.57, 8.871, 8.157], [-3.023, 2.752, 8.171], [-1.524, 8.854, 8.184], [0.018, 2.771, 8.192], [-1.499, 4.826, 8.794], [1.548, 4.789, 8.818], [-4.58, 4.784, 8.842], [-3.064, 10.897, 8.887], [-3.089, 9.046, 9.546], [0.04, 9.1, 9.574], [1.523, 2.94, 9.587], [-1.498, 3.034, 9.586], [-3.105, 7.159, 9.85], [-6.083, 7.145, 9.854], [1.645, 6.275, 9.869], [-1.535, 6.275, 9.895], [0.056, 7.187, 9.9], [-1.405, 1.159, 9.966], [-7.575, 6.15, 10.109], [-4.586, 6.128, 10.114], [-3.002, 3.325, 10.799], [-1.559, 9.235, 10.823], [-4.569, 9.149, 10.868], [-0.006, 3.418, 10.885], [1.891, 5.532, 11.543], [-1.7, 5.716, 11.658], [-4.636, 5.239, 11.737], [-3.009, 11.483, 11.776], [0.13, 5.134, 12.262], [-1.576, 10.338, 12.326], [-6.298, 7.506, 12.542], [-2.98, 4.314, 12.571], [-4.713, 8.494, 12.662], [-0.095, 2.628, 12.766], [0.833, 7.569, 12.854], [3.097, 5.618, 13.039], [-1.748, 7.128, 13.169], [-0.241, 9.122, 14.376], [1.724, 3.991, 14.381], [-3.035, 9.379, 14.4], [-1.896, 1.869, 14.386], [-3.74, 6.183, 14.527], [-1.089, 4.838, 14.491], [-6.613, 7.081, 14.604], [0.774, 6.445, 15.493], [-5.89, 4.894, 15.739], [3.506, 5.689, 15.79], [-1.874, 7.285, 15.94], [-2.988, 3.941, 15.88], [-4.73, 8.183, 15.963], [-0.084, 2.912, 15.986], [-3.045, 9.65, 17.321], [-3.971, 5.938, 17.412], [-0.252, 8.862, 17.299], [1.715, 4.299, 17.272], [-6.724, 6.957, 17.374], [-1.111, 5.056, 17.368], [-2.013, 1.795, 17.295], [-4.96, 8.336, 18.852], [-5.8, 4.751, 18.816], [-2.184, 7.401, 18.712], [-0.163, 3.055, 18.96], [3.538, 5.658, 18.613], [-2.972, 3.898, 18.944], [0.647, 6.56, 18.495], [-3.078, 9.55, 20.207], [-3.934, 6.2, 20.308], [-0.296, 8.57, 20.189], [1.703, 4.501, 20.14], [-6.726, 6.934, 20.22], [-1.149, 5.364, 20.221], [-2.025, 1.522, 20.165]]}, "structure_relaxed_in_r2scan": {"lattice_angstrom": [[4.557, 6.128, 0.0], [-7.596, 6.128, 0.0], [0.313, -0.803, 37.344]], "species": ["Ti", "Ti", "Ti", "Ti", "Ti", "Ti", "Ti", "Ir", "Ir", "Ir", "Ir", "Ir", "Ir", "Ir", "Ti", "Ti", "Ti", "Ti", "Ti", "Ti", "O", "Ti", "O", "O", "O", "O", "O", "O", "O", "O", "Ga", "O", "Ga", "Ga", "Ga", "O", "O", "O", "Ga", "Ga", "Ga", "Ga", "O", "O", "O", "O", "O", "O", "O", "O", "Ga", "Ga", "Ga", "Ga", "O", "O", "O", "O", "Ga", "Ga", "Ga", "Ga", "O", "O", "O", "O", "O", "O", "O", "O", "Ga", "Ga", "Ga", "Ga", "O", "O", "O", "O", "Ga", "Ga", "Ga", "Ga", "O", "O", "O", "O", "O", "O", "O", "O", "Ga", "Ga", "Ga", "Ga", "O", "O", "O", "O", "Ga", "Ga", "Ga", "Ga", "O", "O", "O", "O", "O", "O", "O", "O", "Ga", "Ga", "Ga", "Ga", "O", "O", "O", "O", "Ga", "Ga", "Ga", "Ga", "O", "O", "O", "O", "O", "O", "O", "O", "Ga", "Ga", "Ga", "Ga", "O", "O", "O", "O", "Ga", "Ga", "Ga", "Ga", "O", "O", "O", "O", "O", "O", "O", "O", "Ga", "Ga", "Ga", "Ga", "O", "O", "O", "O", "Ga", "Ga", "Ga", "Ga", "O", "O", "O", "O", "O", "O", "O", "O", "Ga", "Ga", "Ga", "Ga", "O", "O", "Ga", "Ga", "O", "O", "Ga", "Ga", "O", "O", "O", "O", "O", "O", "O", "O", "Ti", "Ti", "O", "Ti", "Ti", "Ti", "Ga", "Ti", "Ti", "Ir", "Ir", "Ir", "Ir", "Ir", "Ir", "Ir", "Ti", "Ti", "Ti", "Ti", "Ti", "Ti", "Ti", "Ir", "Ir", "Ir", "Ir", "Ir", "Ir", "Ir", "Ti", "Ti", "Ti", "Ti", "Ti", "Ti", "Ti", "Ir", "Ir", "Ir", "Ir", "Ir", "Ir", "Ir"], "cartesian_positions_angstrom": [[3.282, 6.493, -15.8], [0.319, 7.347, -15.76], [-5.939, 5.501, -15.701], [-3.338, 4.577, -15.68], [-0.664, 3.892, -15.71], [2.074, 3.096, -15.688], [-2.59, 8.386, -15.573], [-0.659, 9.26, -14.276], [1.392, 5.387, -14.33], [-1.508, 6.094, -14.296], [-3.361, 10.837, -14.285], [-2.426, 2.174, -14.211], [0.481, 1.483, -14.209], [-4.297, 6.929, -14.197], [-4.767, 9.235, -12.986], [-0.01, 3.685, -12.986], [-2.901, 4.433, -12.919], [3.249, 6.495, -12.694], [0.266, 6.978, -12.608], [-5.807, 5.71, -12.626], [-0.854, 8.454, -12.261], [-2.541, 7.51, -12.345], [-3.361, 9.2, -11.737], [-4.419, 4.555, -11.731], [1.438, 3.579, -11.725], [-1.463, 3.991, -11.725], [3.038, 6.3, -10.789], [0.049, 6.337, -10.769], [-6.129, 6.258, -10.761], [-2.929, 6.539, -10.749], [-0.081, 9.527, -10.306], [1.43, 8.507, -9.98], [-1.585, 3.332, -10.031], [1.44, 3.245, -9.946], [-3.133, 9.329, -9.914], [-0.104, 2.31, -9.758], [-1.5, 8.556, -9.681], [-4.668, 8.396, -9.573], [1.528, 6.584, -9.57], [-0.021, 0.411, -9.56], [-4.565, 6.504, -9.61], [-1.445, 6.613, -9.5], [-3.107, 10.813, -8.833], [-4.544, 4.712, -8.878], [1.495, 4.703, -8.816], [-1.518, 4.729, -8.822], [2.99, 6.748, -8.133], [0.011, 6.759, -8.109], [-6.141, 6.706, -8.1], [-3.013, 6.753, -8.097], [-3.043, 4.891, -7.431], [3.017, 4.877, -7.391], [-0.004, 4.882, -7.393], [-1.523, 11.002, -7.41], [-3.03, 2.964, -7.146], [0.008, 2.957, -7.085], [-1.537, 9.107, -7.046], [-4.569, 9.092, -7.016], [-1.519, 1.958, -6.816], [-6.08, 8.053, -6.805], [-0.002, 8.117, -6.819], [-3.047, 8.076, -6.785], [-3.054, 11.358, -6.254], [-4.557, 5.215, -6.262], [1.508, 5.241, -6.245], [-1.522, 5.215, -6.253], [0.003, 7.64, -5.038], [-1.522, 1.504, -5.035], [-3.038, 7.607, -5.013], [-6.079, 7.61, -5.021], [-3.038, 10.878, -4.484], [-4.557, 4.751, -4.484], [1.519, 4.751, -4.484], [-1.519, 4.751, -4.484], [0.0, 3.757, -4.196], [-4.557, 9.885, -4.196], [-3.038, 3.757, -4.196], [-1.519, 9.885, -4.196], [0.0, 1.848, -3.866], [-4.557, 7.976, -3.866], [1.519, 7.976, -3.866], [-1.519, 7.976, -3.866], [-3.038, 12.213, -3.178], [-4.557, 6.085, -3.178], [1.519, 6.085, -3.178], [-1.519, 6.085, -3.178], [0.0, 8.141, -2.462], [-1.519, 2.013, -2.462], [-3.038, 8.141, -2.462], [-6.076, 8.141, -2.462], [0.0, 6.251, -1.775], [3.038, 6.251, -1.775], [-3.038, 6.251, -1.775], [-6.076, 6.251, -1.775], [0.0, 4.341, -1.445], [3.038, 4.341, -1.445], [-3.038, 4.341, -1.445], [-1.519, 10.469, -1.445], [0.0, 9.476, -1.156], [-1.519, 3.348, -1.156], [-3.038, 9.476, -1.156], [1.519, 3.348, -1.156], [0.0, 0.476, -0.616], [-4.557, 6.604, -0.616], [1.519, 6.604, -0.616], [-1.519, 6.604, -0.616], [0.0, 9.008, 0.616], [-1.519, 2.88, 0.616], [-3.038, 9.008, 0.616], [1.519, 2.88, 0.616], [0.0, 0.008, 1.156], [-4.557, 6.136, 1.156], [1.519, 6.136, 1.156], [-1.519, 6.136, 1.156], [0.0, 5.143, 1.445], [3.038, 5.143, 1.445], [-3.038, 5.143, 1.445], [-6.076, 5.143, 1.445], [0.0, 3.233, 1.775], [-4.557, 9.361, 1.775], [-3.038, 3.233, 1.775], [-1.519, 9.361, 1.775], [0.0, 1.343, 2.462], [-4.557, 7.471, 2.462], [1.519, 7.471, 2.462], [-1.519, 7.471, 2.462], [0.0, 9.527, 3.178], [-1.519, 3.399, 3.178], [-3.038, 9.527, 3.178], [1.519, 3.399, 3.178], [0.0, 7.636, 3.866], [-1.519, 1.509, 3.866], [-3.038, 7.636, 3.866], [-6.076, 7.636, 3.866], [0.0, 5.727, 4.196], [3.038, 5.727, 4.196], [-3.038, 5.727, 4.196], [-6.076, 5.727, 4.196], [-4.557, 4.734, 4.484], [-1.519, 4.734, 4.484], [-3.038, 10.861, 4.484], [1.519, 4.734, 4.484], [-0.003, 1.849, 5.052], [-4.556, 7.979, 5.041], [1.519, 7.988, 5.031], [-1.518, 7.989, 5.029], [-4.561, 4.244, 6.252], [-1.513, 4.24, 6.246], [-3.035, 10.389, 6.258], [1.526, 4.254, 6.244], [-1.519, 7.544, 6.803], [1.521, 7.556, 6.808], [-4.561, 7.518, 6.825], [0.001, 1.414, 6.846], [-6.084, 6.513, 7.096], [-3.03, 6.516, 7.093], [0.006, 6.534, 7.107], [3.03, 6.539, 7.145], [0.013, 4.599, 7.382], [-3.042, 4.593, 7.388], [3.045, 4.59, 7.396], [-1.52, 10.719, 7.423], [-4.563, 8.866, 8.128], [-3.021, 2.749, 8.139], [-1.531, 8.85, 8.14], [0.03, 2.768, 8.166], [-1.497, 4.814, 8.771], [1.553, 4.789, 8.791], [-4.572, 4.781, 8.809], [-3.063, 10.896, 8.846], [-3.086, 9.045, 9.576], [0.035, 9.112, 9.627], [1.522, 2.932, 9.618], [-1.498, 3.029, 9.628], [-3.097, 7.14, 9.802], [-6.073, 7.13, 9.783], [1.651, 6.276, 9.854], [-1.525, 6.267, 9.884], [0.061, 7.178, 9.828], [-1.388, 1.137, 9.865], [-7.556, 6.146, 10.1], [-4.58, 6.124, 10.117], [-3.0, 3.279, 10.793], [-1.557, 9.238, 10.774], [-4.574, 9.119, 10.841], [0.002, 3.423, 10.869], [1.888, 5.575, 11.534], [-1.66, 5.692, 11.632], [-4.63, 5.2, 11.692], [-3.002, 11.443, 11.721], [0.158, 5.149, 12.245], [-1.588, 10.306, 12.385], [-6.307, 7.505, 12.476], [-3.008, 4.398, 12.641], [-4.7, 8.457, 12.694], [-0.064, 2.647, 12.827], [0.922, 7.675, 12.775], [3.149, 5.596, 13.017], [-1.683, 7.109, 13.149], [-0.244, 9.07, 14.358], [1.718, 3.979, 14.348], [-3.043, 9.343, 14.36], [-1.837, 1.831, 14.374], [-3.732, 6.219, 14.466], [-1.086, 4.819, 14.451], [-6.589, 7.063, 14.537], [0.78, 6.391, 15.419], [-5.803, 4.873, 15.662], [3.582, 5.637, 15.699], [-1.863, 7.282, 15.913], [-2.944, 3.857, 15.902], [-4.726, 8.18, 15.983], [-0.024, 2.861, 16.039], [-3.051, 9.779, 17.284], [-3.966, 5.876, 17.331], [-0.278, 8.874, 17.295], [1.696, 4.493, 17.207], [-6.733, 6.796, 17.322], [-1.135, 5.098, 17.302], [-2.014, 1.622, 17.241], [-5.08, 8.412, 18.722], [-5.771, 4.744, 18.816], [-2.287, 7.462, 18.636], [-0.202, 3.029, 18.873], [3.499, 5.667, 18.658], [-2.943, 3.914, 18.928], [0.556, 6.627, 18.505], [-3.155, 9.524, 20.167], [-3.989, 6.299, 20.212], [-0.352, 8.593, 20.167], [1.639, 4.535, 20.101], [-6.783, 6.941, 20.172], [-1.204, 5.469, 20.15], [-2.076, 1.563, 20.119]]}}], "notes_on_the_results": {"notes": ["in cell 1 one or more of the contact's atoms have at least four O neighbours, as in their oxide, which the mixed layer's thickness can miss; the barrier is that of this reacted interface", "in cells 1, 2, 3 and 4 the two interfaces together hold much more O than the semiconductor's formula gives, as the search could add and remove atoms; a real contact with less O to draw on could have another barrier", "at electron barriers under 0.31 eV the Fermi level is inside r²SCAN's own conduction band, whose electrons may hold the barrier up", "a negative interface energy may mean that the two crystals gain by reacting, or may come from where a free chemical potential was put in its range. The barrier is that of the arrangements found, and another search could give a different one", "the search could add or remove atoms at the chemical potentials given, as if from a reservoir, and the interface energy includes what that gained; had the two crystals been their only source, with pure elements left over, the same cells would give 0.95 J/m², or less if those elements reacted in turn", "the valence edge is the highest level on the k-mesh, without spin–orbit coupling, so the gap and the hole barrier may be a little over this method's converged values"]}, "run_times": ["structure search with the learned potential PET-MAD, 6 runs (180 to 250 atoms): 880 to 1,595 s each on 16 vCPUs (AMD EPYC).", "r²SCAN relaxation, 4 runs (234 to 250 atoms): 494 to 1,276 s each on 16 vCPUs (AMD EPYC).", "r²SCAN single point (244 atoms): 985 s on 16 vCPUs (AMD EPYC).", "r²SCAN single point, 3 runs (234 to 250 atoms): 115 to 288 s each on 60 vCPUs (AMD EPYC)."]}